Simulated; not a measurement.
{"formula": "Li2O", "space_group": "P4_2/mnm", "property": "band gap under pressure", "method": {"name": "r²SCAN, from cells of slightly less and more volume with the shape and atoms relaxed, at 0 K", "program": "dft", "known_error": "In our tests of r²SCAN on nine mostly stiff crystals without moments, the gap's dE/d ln V was on average 1.0 eV from the measured one and its dE/dP 7 meV per GPa, though a soft crystal's error per GPa can be many times that."}, "notes": ["The remaining notes are on the crystal's structure and ground state.", "The gap in r²SCAN is typically 20 to 30% too narrow, by our tests."], "caution": "Some of these results are doubtful; see the notes after them.", "values": {"gap_slope_with_pressure_meV_per_GPa": null, "gap_slope_with_log_volume_eV": null, "least_direct_gap_slope_with_log_volume_eV": null, "hydrostatic_bulk_modulus_GPa": 69.5}, "measured": ["Measured on Li2O (antifluorite (alpha), Fm-3m): bulk modulus 75 GPa (powder XRD under pressure).", "Measured on Li2O (anti-fluorite, Fm-3m): bulk modulus 90 GPa.", "Measured on Li2O (Fm-3m): bulk modulus 82 GPa (300 K, from elastic constants by inelastic neutron scattering)."], "structure": {"cell": {"a": 4.278, "c": 3.06}, "sites": [["Li", "4f", 0.3122, 0.3122, 0], ["O", "2a", 0, 0, 0]], "relaxed_in": "r²SCAN", "starting_structure": "a calculated one from the Open Quantum Materials Database"}, "ground_state": {"method": "r²SCAN", "program": "dft", "energy_above_hull_meV_per_atom": 73, "band_gap_eV": 4.24, "magnetic_order": "none"}, "notes_on_the_results": {"notes": ["With 2% less and more volume (steps of 0.02 in ln V), and the shape and atoms relaxed, the pressure changes by +1.44 and −1.34 GPa, which is a bulk modulus of 69.5 GPa. Each 1% of volume changes a by 0.40% and c by 0.20%.", "The r²SCAN gap changes by +48 meV when squeezed and by −115 meV when stretched. Those make no single slope. The squeezed side alone gives a dE/d ln V of −2.42 eV and the stretched side −5.74, and neither counts as a result.", "The least direct gap changes by +48 meV when squeezed and by −115 meV when stretched. Those make no single slope. The squeezed side alone gives a dE/d ln V of −2.42 eV and the stretched side −5.74, and neither counts as a result.", "The remaining notes are on the crystal's structure and ground state.", "The crystal lies 73 meV per atom above another structure of this formula, a measured one (COD 4121514) in space group Fm-3m."]}, "run_times": {"this_property": ["r²SCAN relaxation in a fixed cell, 5 runs (6 atoms, 648 k-points): from 6 s (1 step) to 7 s (3 steps) on 4 vCPUs (AMD EPYC), summing to 32 s.", "r²SCAN single point with band energies, 3 runs (6 atoms, bands at 60 k-points): from 5 s (160 k-points) to 6 s (144 k-points) on 4 vCPUs (AMD EPYC), summing to 17 s.", "Together these used 3.3 vCPU-minutes."]}}